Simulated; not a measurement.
{"formula": "Cu2HgSiTe2S2", "space_group": "C2", "property": "point defect", "of": {"defect": "Cu vacancy"}, "method": {"name": "HSE06 supercell at one k-point, with the atoms held where r²SCAN left them after a search in PBEsol, and corrected for its size", "program": "VASP 6.6.1, with our DFT code for the band gap and the permittivities, and pydefect 0.10.1 for the correction"}, "notes": ["A shallow level's depth isn't the hybrid's own, since the model takes its mass and permittivity from the study in r²SCAN.", "The remaining notes are on the crystal's structure and ground state.", "r²SCAN puts Cu's and Ag's filled d levels too high, so such a compound's gap is typically 0.6 to 1.1 eV too narrow, and can close."], "caution": "Some of these results are doubtful; see the notes after them.", "values": {"host_band_gap_eV": 1.01, "stable_charges": [0, -1], "transition_levels": [{"charges": "0/-1", "above_valence_band_eV": 0.02, "below_conduction_band_eV": 0.99, "kind": "shallow acceptor"}]}, "structure": {"cell": {"a": 12.314, "b": 5.816, "c": 5.8, "beta": 116.01}, "sites": [["Cu", "4c", 0.2499, 0, 0.3033], ["Hg", "2a", 0, 0.5007, 0], ["Si", "2b", 0, 0.0482, 0.5], ["Te", "4c", 0.1412, 0.7927, 0.861], ["S", "4c", 0.1261, 0.2376, 0.4032]], "relaxed_in": "r²SCAN", "starting_structure": "a calculated one from the Open Quantum Materials Database"}, "ground_state": {"method": "r²SCAN", "program": "our DFT code", "energy_above_hull_meV_per_atom": 76, "magnetic_order": "none"}, "notes_on_the_results": {"notes": ["Charges from +1 to −1 were calculated, in a supercell of 48 atoms whose images lie 10.8 Å apart. There, at one mean-value k-point, away from Γ, VASP relaxed six defect structures with PBEsol, and then, with r²SCAN, the best at each charge that the defect held. A relaxation stops, often at its first step in the second functional, once it is predicted to gain under 4 meV more in the first or 8 meV in the second, and that gain is counted. One that runs out of steps may have up to 50 meV left. The size correction (after Kumagai and Oba) uses a static permittivity of 12.1 to 15.4 by axis, from our DFT code's perturbation theory with r²SCAN. That functional gives this crystal a direct gap of only 0.39 eV, so the permittivity is a rough one, from a coarse k-mesh that avoids the points of high symmetry.", "VASP then ran HSE06 on two of the defect's structures and on the perfect cell, with the atoms held. Those are the states that were stable in r²SCAN or might become so, and the hybrid hasn't tested any other charge. The valence-band top is the perfect cell's highest level, moved by r²SCAN's step from its k-point to the true top, and the gap of 1.0 eV is HSE06's by our DFT code. These values leave out spin–orbit coupling, which narrows the ground state's gap by 0.04 eV.", "As the Fermi level rises through the gap, the defect's charge goes from 0 to −1. (0/−1) is shallow: no deeper state of its hole was found, and a hydrogen-like model with a calculated band mass of 0.34 free-electron masses binds it by roughly 0.023 eV. No positive state was found to be stable in the gap.", "Counting from the valence-band top, the study from r²SCAN's energies, in the same gap, has (0/−1) shallow, about 0.023 eV from the valence-band top by a hydrogen-like model.", "At a charge of −1, its 2 nearest S (at first 2.30 Å away) move about 0.05 Å outwards, and its 2 nearest Te (at first 2.60 Å away) move about 0.1 Å inwards.", "In HSE06 some of the charge is in a band at a charge of 0, so that state is left out.", "These further numbers aren't settled. A state at a charge of 0 isn't counted, since some of the charge is in a band. If it is counted, then by HSE06's own states, at 0 and −1, (0/−1) lies 0.01 eV inside the valence band. The energy of so spread a hole depends on the cell. At its one k-point, the perfect crystal's highest filled level lies 0.27 eV below the valence-band top, and the hole gains up to 0.12 eV by exchange with itself."], "on_the_method": {"known_error": "This sort of defect wasn't checked systematically, but donors' levels deeper than 0.1 eV were 0.3 eV from measured ones on average, and anion vacancies' 0.5 eV."}}, "run_times": {"this_property": ["Our DFT code, r²SCAN single point (8 atoms, 48 k-points): 9 s on 4 vCPUs (AMD EPYC).", "Our DFT code, HSE06 single point with band energies (8 atoms, 75 k-points, bands at 2 k-points): 3.2 min on 16 vCPUs (Intel Xeon).", "Our DFT code, r²SCAN single point with band energies (8 atoms, 5×5×5 k-mesh, bands at 4 k-points): 17 s on 4 vCPUs (AMD EPYC).", "Our DFT code, r²SCAN DFPT permittivity and Born charges with their ground state (8 atoms, 50 k-points): 2.5 min on 16 vCPUs (AMD EPYC).", "Our DFT code, r²SCAN DFPT Γ-point phonons with their ground state (8 atoms, 50 k-points): 13 min on 16 vCPUs (Intel Xeon).", "pydefect, finite-size charge corrections, 6 runs: 2 to 3 s each on 4 vCPUs (AMD EPYC), summing to 16 s.", "Its runs, timed or not, include those on the perfect crystal, and the semilocal search for the defect's structures."]}}